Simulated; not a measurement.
{"formula": "Ta4C2PS", "space_group": "P-6m2", "property": "Bader charges", "method": {"name": "r²SCAN, with Bader's analysis of the density", "program": "our DFT code", "known_error": "In our tests on over 100 crystals, our DFT code's and VASP's mean charges of an element differed by 0.01 e in the median, and by about 0.3 e at most, in perchlorates, where our DFT code's match a calculation with all the electrons."}, "notes": ["A Bader charge is not an oxidation state: in a salt it's usually smaller, and in an alloy it also counts how the atoms share the space.", "Our own script averages the atoms' charges, and gives any maximum of the density on a bond between two like atoms of a non-metal or metalloid to those atoms.", "Electrons between the atoms, as in an electride, count as an atom's unless the density has a maximum there.", "The values leave out spin–orbit coupling."], "values": {"mean_charges_e": {"Ta": 1.68, "C": -2.01, "P": -1.38, "S": -1.32}, "mean_basin_volumes_Å3": {"Ta": 12.1, "C": 11.5, "P": 18.4, "S": 18.9}}, "structure": {"cell": {"a": 3.306, "c": 11.464}, "sites": [["Ta", "2g", 0, 0, 0.3429], ["Ta", "2h", "1/3", "2/3", 0.1499], ["C", "2i", "2/3", "1/3", 0.2502], ["P", "1a", 0, 0, 0], ["S", "1d", "1/3", "2/3", 0.5]], "relaxed_in": "r²SCAN", "starting_structure": "a calculated one from the Open Quantum Materials Database"}, "ground_state": {"method": "r²SCAN", "program": "our DFT code", "energy_above_hull_meV_per_atom": 89, "magnetic_order": "none"}, "run_times": {"this_property": ["Our DFT code, r²SCAN single point with Bader charges (8 atoms, 1,125 k-points): 36 s on 4 vCPUs (Intel Xeon)."]}}